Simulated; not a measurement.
{"formula": "LiScPdGe", "space_group": "F-43m", "property": "spin–orbit splittings at the band edges", "method": {"name": "r²SCAN with spin–orbit coupling", "program": "dft", "known_error": "In our tests on 11 semiconductors with no atom heavier than tellurium, r²SCAN's split-off energies were typically 5% under the measured ones (in Carrier and Wei, arXiv:cond-mat/0403409), while its gaps are usually too narrow, and its spin splittings have had only one test against measurement (Sakano et al., arXiv:1205.3005)."}, "notes": ["The bands, and so the gap, were made self-consistent with spin–orbit coupling, with no atom moved.", "Coordinates of k are in the reciprocal axes of the conventional cell.", "The remaining notes are on the crystal's structure and ground state.", "In an intermetallic compound, boride, carbide or silicide of a transition metal, the gap in r²SCAN can be too wide as well as too narrow."], "values": {"r²SCAN_gap_without_the_coupling_eV": 0.68, "r²SCAN_gap_with_the_coupling_eV": 0.68, "valence_top_at": "near k = (0.22, 0.22, 0)", "conduction_bottom_at": "near k = (0.44, 0, 0)", "valence_spin_splitting_meV": 7, "conduction_spin_splitting_meV": 0}, "structure": {"cell": {"a": 6.253}, "sites": [["Li", "4a", 0, 0, 0], ["Sc", "4c", 0.25, 0.25, 0.25], ["Pd", "4b", 0.5, 0.5, 0.5], ["Ge", "4d", 0.75, 0.75, 0.75]], "relaxed_in": "r²SCAN", "starting_structure": "a calculated one from the Open Quantum Materials Database"}, "ground_state": {"method": "r²SCAN", "program": "dft", "energy_above_hull_meV_per_atom": 0, "magnetic_order": "none"}, "notes_on_the_results": {"notes": ["Without the coupling, neither edge is a threefold level that lies clear of the other bands, so no split-off energy is given.", "Spins at the valence edge: the band's two branches lie 7.3 meV apart. The edge is a valley away from the k-points at which time reversal makes them meet, so it has no linear coefficient.", "Spins at the conduction edge: the band's two branches lie within 1 meV of each other. The edge is a valley away from the k-points at which time reversal makes them meet, so it has no linear coefficient. Of such points the band comes nearest to the edge at X, 67 meV higher, near which its branches part by 2αk, with α of 0.06 eV Å across [1 0 0] and next to nothing along it."]}, "run_times": {"this_property": ["r²SCAN+SOC single point with band energies (4 atoms, 6×6×6 k-mesh, with a search for the band edges over many further k-points): 9 s on 4 vCPUs (AMD EPYC)."]}}